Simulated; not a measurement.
{"material": "amorphous Ge₃₈B₃₄Si₂₈ oxide", "family": "silicate glasses and oxynitrides", "design": {"base": "Si", "second": "Ge", "second_percent": 38, "third": "B", "third_percent": 34, "fourth": null, "fourth_percent": 0, "nitrogen": 0}, "nominal_atomic_percent": {"B": 12.01, "Ge": 13.43, "O": 64.66, "Si": 9.89}, "method": "One cell of this glass, which learned potentials quenched from the melt and DFT then relaxed. One cell's values scatter about the glass's. Springs kept the hot anions from pairing. So fast a quench leaves more disorder than a real glass has, and the composition may really crystallise or unmix. VASP then calculated the cells in r²SCAN+rVV10 at one k-point, without spin. A cell counts as relaxed if no force is over 0.15 eV/Å. A learned potential proposes how the ions follow a strain or a field, and directions in which it slides are pinned. That can leave one cell's modulus a fifth too high. The moduli are Voigt's averages, an upper bound. Neighbours are counted within 1.32 times the cation's usual distance to its three nearest anions, and their means are over the cations. The mean bond length averages each kind of bond's median. The formation energy is from the elements' crystals and molecules, whose runs had their own cutoff and k-meshes, with no correction. The electrons' responses are plain r²SCAN's. The spectrum is of independent electrons on a finer mesh, with the empty bands raised by HSE06's shift. Tauc's line is fitted where α is 30,000 to 100,000 per cm, and no gap is given where it ends well below the cells' lowest transitions. The index is at 633 nm, from ε∞ in a finite field, with that spectrum's dispersion.", "check_against_measurements": {"summary": "Against measurements on dense films and bulk glasses of oxides and oxynitrides, this method's mean error, and its root-mean-square error in a change, were: density 1% low and 5% (45 cases); Young's modulus 18% low and 21% (29 cases); index 1% high and 3% (34 cases); dielectric constant κ 3% low and 37% (76 cases); Tauc gap 13% low and 23% (31 cases, and 1 with no value). Over amorphous materials of all sorts, they were 1% high and 2% for 50 bond lengths, and 1% high and 13% for 53 coordination numbers. No formation energy or thermal conductivity was compared.", "properties": {"density": {"bar": "met", "least_change_taken_as_resolved": "12%"}, "Young's modulus": {"bar": "missed, with an error in a change of 21% (23% among films), against a bar of 11% and 64% for predicting no change", "least_change_taken_as_resolved": "26%"}, "refractive index": {"bar": "missed, with an error in a change of 4.1% among films, against a bar of 3.5% and 19% for predicting no change", "least_change_taken_as_resolved": "7%"}, "dielectric constant κ": {"bar": "missed, with an error in a change of 37% (45% among films), against a bar of 15% and 90% for predicting no change", "least_change_taken_as_resolved": "57%"}, "Tauc gap": {"bar": "missed, with an error in a change of 23%, against a bar of 9% and 39% for predicting no change", "least_change_taken_as_resolved": "26%"}, "mean bond length": {"bar": "missed, with an error in a change of 2.7% among films, against a bar of 2% and 22% for predicting no change", "least_change_taken_as_resolved": "4%"}, "mean coordination number": {"bar": "missed, with an error in a change of 13% (15% among films), against a bar of 10% and 69% for predicting no change", "least_change_taken_as_resolved": "17%"}}}, "atoms_in_the_cell": {"B": 12, "Ge": 13, "O": 64, "Si": 10}, "density_g_per_cm3": 2.662, "youngs_modulus_gpa": 32.001, "mean_coordination": 3.657, "mean_bond_length_angstrom": 1.601, "formation_energy_ev_per_atom": -2.348, "static_dielectric_constant": 4.187, "refractive_index": 1.511, "tauc_gap_ev": 6.496, "bulk_modulus_gpa": 19.061, "shear_modulus_gpa": 13.113, "electronic_dielectric_constant": 2.255, "hse06_gap_between_levels_at_gamma_ev": 5.936, "failures": [], "structure_from_the_learned_potential": {"cubic_cell_side_angstrom": 11.501, "positions_angstrom": {"B": [[10.224, 10.604, 8.403], [1.17, 10.819, 8.843], [10.438, 6.324, 6.626], [2.095, 3.089, 0.586], [2.393, 0.844, 1.363], [6.468, 9.041, 6.441], [0.58, 6.271, 8.55], [2.647, 4.188, 2.736], [8.402, 0.487, 7.442], [4.275, 2.492, 6.796], [4.492, 7.199, 9.125], [7.895, 2.927, 0.636]], "Ge": [[5.772, 0.163, 6.651], [8.757, 4.66, 2.912], [6.907, 3.729, 7.063], [7.813, 1.423, 4.996], [2.741, 9.188, 4.661], [1.092, 8.62, 1.038], [8.483, 4.3, 9.818], [1.776, 11.467, 6.373], [5.408, 6.372, 6.627], [0.126, 4.464, 10.659], [6.976, 9.307, 1.352], [6.517, 6.608, 2.461], [6.969, 6.953, 10.844]], "O": [[5.264, 3.211, 7.4], [3.253, 11.304, 1.435], [0.73, 3.533, 5.245], [2.038, 9.851, 9.253], [7.59, 1.632, 0.92], [7.178, 5.259, 3.374], [6.379, 6.121, 0.773], [3.9, 9.892, 3.565], [7.372, 8.125, 2.582], [2.84, 1.954, 0.731], [1.032, 5.418, 9.517], [0.321, 7.493, 2.096], [2.977, 5.386, 3.267], [5.268, 9.642, 1.272], [8.429, 1.333, 3.395], [1.115, 0.846, 1.884], [5.766, 7.064, 9.592], [6.815, 5.467, 7.068], [2.648, 3.059, 3.52], [9.229, 0.038, 8.416], [10.072, 9.409, 7.756], [1.674, 0.351, 8.061], [8.127, 3.517, 8.284], [10.91, 5.844, 5.446], [4.298, 1.098, 6.83], [7.468, 3.441, 10.952], [9.589, 6.117, 2.404], [8.258, 6.033, 10.074], [11.014, 5.908, 7.791], [1.073, 8.013, 10.919], [1.16, 3.134, 11.101], [4.223, 6.748, 7.856], [3.22, 3.132, 6.201], [10.147, 3.824, 10.023], [1.213, 7.474, 8.378], [7.462, 8.587, 11.308], [9.373, 7.176, 6.64], [7.062, 0.715, 7.728], [11.345, 10.796, 9.155], [10.845, 11.052, 3.445], [0.153, 10.08, 1.054], [8.919, 0.754, 6.191], [6.061, 7.845, 5.959], [1.084, 9.302, 4.108], [4.642, 5.532, 5.311], [7.86, 10.701, 1.822], [2.35, 4.156, 1.402], [4.958, 7.002, 3.091], [2.767, 8.734, 1.499], [9.736, 3.891, 4.158], [1.96, 1.149, 5.116], [7.39, 3.055, 5.516], [10.033, 9.156, 5.081], [8.68, 3.659, 1.498], [3.492, 7.769, 9.849], [3.037, 7.501, 4.862], [0.326, 5.038, 3.113], [5.524, 9.956, 6.846], [6.335, 0.471, 5.013], [10.003, 0.668, 1.353], [2.844, 10.095, 6.145], [11.283, 5.465, 0.516], [0.152, 10.905, 6.012], [7.795, 9.369, 6.488]], "Si": [[2.146, 2.745, 5.032], [11.307, 11.397, 1.931], [9.308, 8.777, 6.479], [11.276, 10.098, 4.664], [3.904, 6.354, 4.123], [11.196, 4.552, 4.53], [1.964, 8.266, 9.593], [8.469, 0.686, 1.9], [11.165, 6.037, 1.997], [3.82, 9.889, 1.939]]}}, "structure_relaxed_by_dft": {"cubic_cell_side_angstrom": 11.406, "positions_angstrom": {"B": [[10.159, 10.575, 8.382], [1.199, 10.808, 8.864], [10.351, 6.265, 6.525], [2.159, 3.087, 0.549], [2.403, 0.843, 1.316], [6.422, 8.979, 6.411], [0.633, 6.293, 8.457], [2.578, 4.189, 2.723], [8.332, 0.546, 7.403], [4.198, 2.494, 6.804], [4.467, 7.163, 9.039], [7.793, 2.816, 0.511]], "Ge": [[5.688, 0.15, 6.676], [8.615, 4.494, 2.827], [6.824, 3.704, 6.975], [7.676, 1.392, 4.937], [2.774, 9.176, 4.658], [1.071, 8.524, 1.134], [8.47, 4.223, 9.654], [1.836, 0.012, 6.405], [5.347, 6.344, 6.553], [0.182, 4.437, 10.519], [6.943, 9.17, 1.343], [6.421, 6.472, 2.401], [6.952, 6.866, 10.704]], "O": [[5.192, 3.211, 7.405], [3.196, 11.156, 1.379], [0.667, 3.422, 5.196], [2.078, 9.858, 9.301], [7.469, 1.527, 0.816], [7.031, 5.083, 3.292], [6.315, 6.015, 0.698], [3.95, 9.865, 3.564], [7.295, 7.976, 2.576], [2.902, 1.95, 0.711], [1.091, 5.44, 9.426], [0.262, 7.377, 2.145], [2.778, 5.388, 3.323], [5.235, 9.515, 1.233], [8.239, 1.34, 3.317], [1.118, 0.898, 1.817], [5.768, 7.014, 9.436], [6.755, 5.442, 7.012], [2.626, 3.044, 3.485], [9.18, 0.124, 8.373], [9.994, 9.381, 7.734], [1.704, 0.44, 8.081], [8.144, 3.48, 8.093], [10.687, 5.706, 5.332], [4.213, 1.095, 6.859], [7.407, 3.324, 10.714], [9.429, 5.979, 2.349], [8.252, 5.953, 9.941], [11.035, 5.888, 7.641], [1.082, 7.971, 10.898], [1.243, 3.123, 10.948], [4.149, 6.728, 7.77], [3.15, 3.128, 6.188], [10.137, 3.754, 9.857], [1.217, 7.529, 8.339], [7.46, 8.483, 11.201], [9.313, 7.148, 6.591], [6.989, 0.769, 7.701], [11.277, 10.752, 9.151], [10.797, 11.117, 3.496], [0.128, 9.98, 1.161], [8.825, 0.785, 6.13], [6.031, 7.798, 5.873], [1.125, 9.328, 4.075], [4.606, 5.472, 5.24], [7.843, 10.54, 1.846], [2.372, 4.165, 1.371], [4.842, 6.879, 2.975], [2.744, 8.598, 1.621], [9.579, 3.709, 4.08], [2.017, 1.103, 5.061], [7.2, 3.023, 5.406], [9.992, 9.142, 5.057], [8.581, 3.555, 1.368], [3.502, 7.729, 9.813], [3.054, 7.49, 4.874], [0.242, 4.861, 3.028], [5.476, 9.847, 6.916], [6.223, 0.396, 5.015], [9.909, 0.684, 1.336], [2.88, 10.028, 6.174], [11.16, 5.423, 0.457], [0.204, 10.855, 6.058], [7.74, 9.336, 6.435]], "Si": [[2.119, 2.709, 4.99], [11.219, 11.358, 1.949], [9.252, 8.75, 6.445], [11.226, 10.109, 4.677], [3.824, 6.307, 4.088], [11.021, 4.401, 4.457], [1.98, 8.261, 9.586], [8.365, 0.653, 1.85], [11.011, 5.927, 1.961], [3.81, 9.785, 1.941]]}}, "run_times": ["melt and quench on the learned potential PET-MAD-S 1.6 (with VASP's single points, to correct its pressure), 6 runs (99 to 102 atoms): 11,019 to 28,768 s each on 4 vCPUs (AMD EPYC).", "r²SCAN+rVV10 relaxation in VASP, 6 runs (99 to 102 atoms): 891 to 4,475 s each on 16 vCPUs (AMD EPYC, Intel Xeon).", "r²SCAN response to a field in VASP, 4 runs (99 to 102 atoms): 1,111 to 1,359 s each on 16 vCPUs (Intel Xeon).", "r²SCAN+rVV10 force constants in VASP, 4 runs (99 to 102 atoms): 891 to 2,190 s each on 16 vCPUs (AMD EPYC, Intel Xeon).", "r²SCAN+rVV10 elastic constants in VASP, 5 runs (99 to 102 atoms): 2,115 to 3,224 s each on 16 vCPUs (AMD EPYC, Intel Xeon).", "HSE06 levels in VASP, 4 runs (99 to 102 atoms): 195 to 392 s each on 16 vCPUs (AMD EPYC, Intel Xeon).", "r²SCAN optical spectrum in VASP, 4 runs (99 to 102 atoms): 625 to 756 s each on 16 vCPUs (AMD EPYC, Intel Xeon).", "r²SCAN response to a field in VASP (again, by damped steps, as the Born charges had missed their sum rule), 2 runs (99 to 102 atoms): 2,689 to 4,502 s each on 16 vCPUs (AMD EPYC).", "r²SCAN+rVV10 elastic constants in VASP, with no result: 2,264 s on 16 vCPUs (AMD EPYC)."]}